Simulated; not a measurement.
{"film": "amorphous In–Ga–Zn oxide (In:Ga:Zn = 3:2:1)", "defect": "an oxygen vacancy", "series": "Oxygen vacancies in amorphous In–Ga–Zn oxide (In:Ga:Zn = 3:2:1), from site to site", "method": "Plane-wave PAW DFT in our DFT code, at the one k-point (¼, ¼, ¼) and at the film's own fixed lattice. r²SCAN found the structures, with the middle of a smooth cutoff at 330 eV in the searches and then at 540 eV. HSE06, DD-PBE0 and HISS are single points at those structures, at 510 eV. DD-PBE0 has 1/ε∞ = 0.267 of exact exchange, by the film's calculated ε∞, and HISS is a double range-separated hybrid. An even number of electrons was relaxed without spin, and then tested for a lower magnetic state in r²SCAN, but in the hybrids only at saddles with a narrow gap. \"HSE06, relaxed\" is no single point, but has each structure converged again in HSE06. At each charge DFT relaxed starting structures about the site, and for a full shell that stayed there a learned potential proposed more. The lowest form at the site was taken, which needn't be the lowest in the cell. Where hops were searched, it then settled, step by step, into any lower minimum that it reaches with its electrons kept, either over less than 0.2 eV or, if that minimum is no hop away, by a way no higher than its lowest hop. Values are for the settled form unless they say otherwise. A vacancy lies at that O site of the perfect film which is left over when all O are matched to those by the least movement, so it can move while trapped electrons stay on some of the same metals. An ionised one often settles at another site, and its main level then includes that move. Annealing, which wasn't done, would let an ionised one find lower sites and the glass close up further about it, and so raise its levels. A formation energy has the Fermi level at the conduction edge, counts O from ½O₂ and H from ½H₂ at rest, and has Kumagai and Oba's correction for a charge's images. A level (q/q′) is the Fermi level at which those charges tie. Levels are counted from the same method's conduction edge in the perfect cell, with its atoms at rest, so a negative one is in the gap and a positive one in the band. That edge is at Γ, from a 2×2×2 mesh. Electrons that spread over more than a quarter of the atoms are the band's, and give no value. Atoms' shares and charges, lengths and harmonic wavenumbers are r²SCAN's. A free energy adds the ideal gas and three modes for each atom that comes or goes, and no other change in the film's vibrations or edges. To see whether the glass itself had relaxed, each full shell's form was undone, with any missing O put back in the best of up to 25 holes. A form one hop away wasn't, and may include such a gain. It's the end of one of the lowest few hops, and others may end lower. In, Ga and Zn count as bonded to O within 2.65, 2.35 and 2.5 Å, and to H within 2.45, 2.2 and 2.25. A bond to O is broken or made if it passes that by 0.15 Å on both sides. Coordinates are in Å from the O, the vacant site, the H or the middle of two H.", "film's_making": "The film is modelled by 8 cubic, periodic and stoichiometric cells of 174 atoms, with no surface and no hydrogen of their own. A learned potential cooled each from a melt, at 10 K/ps from 1,900 to 700 K, at no pressure. r²SCAN relaxed the cells to zero pressure, though a cube keeps a shear stress of about 1 GPa, and aged them: it put a vacancy (neutral, and +2) or a proton at each O, or a hydride beside each metal atom, relaxed, undid that and relaxed again, and kept any form that was over 0.04 eV lower with no O–O or metal–metal bond. A wider search can still find lower ones. A sputtered or ALD film isn't made so, and its structure may differ.", "known_errors": "At 34 sites r²SCAN's search was repeated with twice the effort and another seed. Of their 60 forms, 49 kept their energy within 0.05 eV. Seven came out lower, by up to 0.4 eV (about 30% of r²SCAN's gap), and four higher, by up to 0.75. Forms in five compositions were relaxed again in cells eight times as large, in r²SCAN at the lower cutoff and with no new search. Some bare vacancies then gave their electrons to the band, and fell by 0.4 to 1.5 eV (30% of r²SCAN's gap or more), so the small cell can hold forms that a film wouldn't. They were all three neutral ones whose filled level lay within 0.3 eV of the conduction edge, three of 13 from there to 0.7, and seven of nine at +1 within 0.6, but none of 13 deeper forms. With electrons kept at the defect, 39 levels moved by 0.05 eV (root mean square; 4% of that gap), and 81 formation energies by 0.06, but 20 others, in which more than five atoms move over 0.5 Å, by 0.18 (15%). At the same structures, 16 r²SCAN levels differed in VASP by 0.04 eV, and 40 formation energies by 0.07 (root mean squares; 3 and 5% of the gap). From each method's conduction edge, 29 levels lay on average 0.57 eV higher in r²SCAN than in the RPA with G₀W₀'s edge, and 0.40 higher in HSE06 (19 and 14% of G₀W₀'s gap). DD-PBE0's and HISS's differed from the RPA's by 2 and 5% of it (root mean squares), though their gaps are 17% wider. Where the ionised vacancy barely stays at its site, how far it settles depends on the search. ", "lab_check": "We found no measured thermodynamic level or formation energy of this defect in an amorphous film, so those and their trends with composition are unchecked. In crystalline ZnO, each method makes the vacancy deep, with no stable +1 charge, as is observed. Its filled level's depth there was 32% (1.0 eV) less than its absorption peak's energy in HSE06, which misses our bar of 0.8 eV, and 9 to 11% less in DD-PBE0 and HISS. With no bar set, 53 neutral vacancies' filled levels in amorphous InGaZnO₄ were compared with the mean optical depths of states in two sorts of transistor, which were put down to vacancies only by comparison with DFT. On average HSE06's were 17 and 31% too shallow, DD-PBE0's 36 and 13% too deep, and HISS's within 15%. HSE06's gap of amorphous InGaZnO₄ is 21% under measured ones, and DD-PBE0's and HISS's are 8 to 9% over.", "cell": {"atoms": "In36 Ga24 Zn12 O102", "side_Å": 13.08, "film's_density_g/cm³": 6.15}, "site": "cell 8, site 129 (In3Zn), an O that was chosen at random, apart from its cell's others", "that_O_in_the_perfect_film": {"its_metals_(and_how_many_O_each_has)": "Zn at 1.95 Å (5 O), In at 2.15 Å (5 O), In at 2.17 Å (5 O), In at 2.22 Å (6 O)", "Bader_charge_e": -1.28, "electron's_potential_energy_over_the_mean_at_O_eV": -0.3, "atoms_within_3.5_Å_xyz": "O 0.00 0.00 0.00; Zn -1.58 0.15 -1.14; In 1.41 1.54 0.52; In 0.95 -1.88 -0.52; In -0.99 -0.20 1.98; O -2.24 -1.49 0.60; O 1.08 0.74 2.46; O 1.84 -1.03 -2.25; O -1.73 1.85 1.75; O 2.55 -1.58 0.90; O -1.68 2.26 -1.43; O -0.63 -2.58 -1.75; O 1.56 2.21 -1.77; O -0.80 0.29 -3.12; O 0.18 -1.84 2.66; O 3.31 0.87 -0.06; Zn -0.11 2.18 -2.72"}, "cell's_gap_eV": {"r²SCAN": 1.42, "HSE06": 2.54, "DD-PBE0": 3.39, "HISS": 3.45, "HSE06, relaxed": 2.6}, "calculated_static_permittivity_in_the_correction": 14.0, "charges": [{"charge": "+2", "starting_structures": "30, of which 5 went to another place or bonding", "has_settled_at_another_O_site": {"its_metals_(and_how_many_O_each_has)": "Ga at 1.86 Å (4 O), In at 2.21 Å (6 O), In at 2.26 Å (6 O), Zn at 2.48 Å (5 O)", "Bader_charge_e": -1.33, "electron's_potential_energy_over_the_mean_at_O_eV": 0.52}, "from_the_chosen_site_Å": 2.75, "film's_change": {"furthest_move": "O by 1.98 Å", "move_over_0.5_Å": "2 O, 1 Ga and 1 In", "bonds_broken": "2 In–O and 1 Ga–O", "bonds_made": "3 In–O and 2 Ga–O"}, "atoms_within_3.5_Å_xyz": "O 1.66 0.98 -0.43; In -1.87 0.02 1.61; Zn 0.61 1.68 -1.80; In 1.40 1.50 1.57; O -1.88 1.87 0.64; O -0.20 0.64 2.68; O 0.60 -2.79 -0.22; O -1.78 -2.01 1.33; O -1.47 -1.76 -2.01; O -0.93 1.09 -2.70; Ga -0.11 -2.70 1.47; Ga -2.22 -0.07 -2.16; In 2.96 -0.49 -1.11; Ga 0.26 -2.43 -2.06; O 2.42 -0.28 2.14; O 1.54 -1.19 -2.64; O -3.26 0.10 -0.60", "formation_energy_eV": {"r²SCAN": 1.95, "HSE06": 2.09, "DD-PBE0": 2.86, "HISS": 3.2, "HSE06, relaxed": 2.16}, "of_which_the_images'_correction_in_r²SCAN_eV": 0.27, "formation_energy_at_the_chosen_site,_before_it_settles_eV": {"r²SCAN": 2.69, "HSE06": 2.84, "DD-PBE0": 3.62, "HISS": 3.96, "HSE06, relaxed": 2.89}}, {"charge": "+1", "starting_structures": "4, of which 4 gave electrons to the conduction band", "no_form": "r²SCAN found none here, and the hybrids weren't tried."}, {"charge": "0", "starting_structures": "32, of which 10 gave electrons to the conduction band", "trapped_electrons": {"of_the_highest_filled_level": "In with 4 O has 19% (and gains 0.60 e), Zn with 4 O has 11% (and gains 0.26 e), In with 5 O has 8% (and gains 0.25 e)", "closest_of_those_metals": "In–Zn at 3.01 Å, against 3.31 in the perfect film"}, "film's_change": {"furthest_move": "In by 1.13 Å", "move_over_0.5_Å": "1 In and 1 O", "bonds_broken": "1 In–O", "bonds_made": "2 In–O"}, "atoms_within_3.5_Å_xyz": "In 0.79 -1.65 -0.45; Zn -1.60 0.06 -1.10; In -0.94 -0.22 1.86; O -2.26 -1.43 0.49; O 1.12 0.70 2.47; O 1.80 -0.96 -2.23; O -1.70 1.83 1.76; O -1.66 2.20 -1.41; O 2.55 -1.59 0.91; In 2.09 2.09 1.22; O -0.81 0.28 -3.09; O -0.67 -2.59 -1.83; O 0.19 -1.85 2.67; O 3.19 0.84 -0.05; Zn -0.11 2.17 -2.73", "trapped_electrons'_Kohn–Sham_level_eV": {"r²SCAN": -0.24, "HSE06": -0.68, "DD-PBE0": -1.42, "HISS": -1.07, "HSE06, relaxed": -0.96}, "formation_energy_eV": {"r²SCAN": 3.98, "HSE06": 3.8, "DD-PBE0": 3.86, "HISS": 4.35, "HSE06, relaxed": 3.77}}], "level_(+2/0)_from_the_conduction_edge_eV": {"r²SCAN": 1.02, "HSE06": 0.86, "DD-PBE0": 0.5, "HISS": 0.57, "HSE06, relaxed": 0.8}, "stable_charge_at_the_conduction_edge,_before_any_hop": {"r²SCAN": "+2", "HSE06": "+2", "DD-PBE0": "+2", "HISS": "+2", "HSE06, relaxed": "+2"}, "those_methods_agree_on_it": true, "levels_with_every_charge_at_the_chosen_site_eV": {"(+2/0)": {"r²SCAN": 0.65, "HSE06": 0.48, "DD-PBE0": 0.12, "HISS": 0.2, "HSE06, relaxed": 0.44}}, "notes": ["At charge 0, in r²SCAN, the highest filled level lies over the conduction edge or within 0.3 eV of it, so in a larger cell the band may take its electrons.", "At charge 0, r²SCAN's search found a way under 0.2 eV high on which it gives electrons to the conduction band."], "note_on_the_runs": "A run of rough relaxations has up to four, with the time of all and the steps of the longest.", "run_times": ["rough r²SCAN relaxations of a search, in our DFT code, 31 runs (173 to 174 atoms): 86 to 2,308 s each on 4 vCPUs (AMD EPYC, Intel Xeon).", "relaxations with a learned potential, and not DFT, 2 runs (173 atoms): 5 s each on one shared H100.", "r²SCAN relaxation and single point, in our DFT code, 5 runs (173 to 174 atoms): 263 to 659 s each on 8 vCPUs (AMD EPYC, Intel Xeon).", "single points in HSE06, DD-PBE0, HISS, with the search for lower states, in our DFT code, 4 runs (173 to 174 atoms): 42 to 47 s each on one H100.", "HSE06 relaxation and single point, in our DFT code, 4 runs (173 to 174 atoms): 23 to 38 s each on one H100.", "the molecule O₂ in each method, in our DFT code (2 atoms): 291 s on 8 vCPUs (AMD EPYC).", "r²SCAN force constants by finite differences, in our DFT code (174 atoms): 522 s on 8 vCPUs (Intel Xeon).", "single points in r²SCAN, HSE06, DD-PBE0, HISS, with the search for lower states, in our DFT code (174 atoms): 135 s on one H100.", "single points in HSE06, with the search for lower states, in our DFT code (174 atoms): 41 s on one H100."]}